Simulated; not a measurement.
{"formula": "LiMnO(PO4)", "space_group": "P-1", "property": "Bader charges", "method": {"name": "r²SCAN+U (U = 1.7 eV on Mn), with Bader's analysis of the density", "program": "our DFT code", "known_error": "In our tests on over 100 crystals, our DFT code's and VASP's mean charges of an element differed by 0.01 e in the median, and by about 0.3 e at most, in perchlorates, where our DFT code's match a calculation with all the electrons."}, "notes": ["Sites are numbered by element in the order of the structure's list, and are given only where an element's atoms differ by 0.05 e or more.", "A Bader charge is not an oxidation state: in a salt it's usually smaller, and in an alloy it also counts how the atoms share the space.", "Our own script averages the atoms' charges, and gives any maximum of the density on a bond between two like atoms of a non-metal or metalloid to those atoms.", "The remaining notes are on the crystal's structure and ground state.", "In our tests on oxides, the gap in r²SCAN with a U missed measured ones by 0.5 eV on average, and was about as often too wide as too narrow.", "r²SCAN+U can choose the wrong magnetic order, or give one to a crystal that really has none."], "values": {"mean_charges_e": {"Li": 0.91, "Mn": 2.1, "P": 3.88, "O": -1.38}, "charges_of_unlike_sites_e": {"O1": -1.07, "O2": -1.46, "O3": -1.46, "O4": -1.45, "O5": -1.45}, "mean_basin_volumes_Å3": {"Li": 3.2, "Mn": 6.5, "P": 2.7, "O": 13.4}}, "structure": {"cell": {"a": 5.089, "b": 5.196, "c": 6.82, "alpha": 106.54, "beta": 106.98, "gamma": 99.7}, "sites": [["Li", "2i", 0.2751, 0.6523, 0.2514], ["Mn", "1a", 0, 0, 0], ["Mn", "1b", 0, 0, 0.5], ["P", "2i", 0.3217, 0.649, 0.757], ["O", "2i", 0.1016, 0.9466, 0.2601], ["O", "2i", 0.1054, 0.666, 0.8764], ["O", "2i", 0.2583, 0.7874, 0.5831], ["O", "2i", 0.3094, 0.3412, 0.648], ["O", "2i", 0.3739, 0.2281, 0.0744]], "relaxed_in": "r²SCAN+U (U = 1.7 eV on Mn)", "starting_structure": "a calculated one from the Materials Project"}, "ground_state": {"method": "r²SCAN+U", "program": "our DFT code", "energy_above_hull_meV_per_atom": 18, "magnetic_order": "antiferromagnetic"}, "run_times": {"this_property": ["Our DFT code, r²SCAN+U single point with Bader charges (32 atoms, 140 k-points, spin-polarised): 73 s on 16 vCPUs (AMD EPYC)."]}}